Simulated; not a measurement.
{"formula": "BaNbO3", "space_group": "Pm-3m", "property": "optical response and colour of a metal", "method": {"name": "r²SCAN", "program": "dft", "known_error": "In our tests on 21 metals, its reflectance near 633 nm missed the measured one by 4 percentage points in the median, but by 19 to 28 in copper, TiN and AuAl₂, and in an earlier test by 38 in VN."}, "notes": ["The spectrum is that of independent particles, without local fields or spin–orbit coupling. The free electrons' damping isn't calculated, but taken as 0.1 eV. The transitions between bands are smeared by 0.1 eV, and their lifetimes, which would smooth peaks and dips, are left out.", "A reflectance is a flat surface's at normal incidence, and the colour is that of its mirror reflection in daylight. They and ε are means over polarisations. The film is free-standing and has that mean ε, and the sunlight is AM1.5G. The sphere is far smaller than the wavelength, and a value for a range is a mean over photon energy. The dip is the lowest clear local minimum from 390 to 750 nm, and its place is only rough.", "Correlation, which makes the electrons of a narrow d band heavier, is left out, so the real plasma energies are probably lower.", "The lowest plasmon is taken as the first energy at which ε₁ rises through zero with an ε₂ under 2, or under 5 if that zero is sharp. The strongest peak of energy loss can lie far higher."], "structure": {"cell": {"a": 4.1}, "sites": [["Ba", "1a", 0, 0, 0], ["Nb", "1b", 0.5, 0.5, 0.5], ["O", "3c", 0, 0.5, 0.5]], "relaxed_in": "r²SCAN", "starting_structure": "a calculated one from the Materials Project"}, "values": {"unscreened_plasma_energy_of_free_electrons_eV": 4.67, "lowest_plasmon_eV": 2.12, "interband_onset_eV": null, "width_of_clear_window_above_plasmon_eV": 0.56, "reflectance_percent": {"450 nm": 7, "550 nm": 1, "633 nm": 74, "650 nm": 79}, "permittivity_at_633_nm": {"ε1": -0.95, "ε2": 0.29}, "dip_in_reflectance": {"wavelength_nm": 530, "reflectance_percent": 0}, "interband_ε2": {"0.5 eV": 1.2, "0.75 eV": 0.34, "1 eV": 0.14, "1.25 eV": 0.06, "1.5 eV": 0.02, "2 eV": 0.0, "3 eV": 0.54, "5 eV": 3.0}, "plasmonic_quality_−ε1/ε2_at_633_nm": 3.3, "colour_CIELAB": {"L*": 49, "a*": 69, "b*": 34, "C*": 77}, "sunlight_absorbed_by_an_opaque_piece_percent": 38, "daylight_through_a_10_nm_film_percent": 97, "absorption_of_a_small_sphere_in_water_um2_per_um3": {"400 to 700 nm": 7.8, "700 to 1350 nm": 52}, "mean_interband_ε2_from_800_to_2500_nm": 0.25}, "ground_state": {"method": "r²SCAN", "program": "dft", "energy_above_hull_meV_per_atom": 0, "magnetic_order": "none"}, "notes_on_the_results": {"notes": ["With the transitions between bands, the lowest plasmon lies at 2.12 eV, where the mean ε₁ rises through zero and ε₂, with the free electrons' part, is 0.23.", "Up to 8 eV, the mean ε₂ of the transitions between bands has local peaks of 1.1 at 2.8 eV and 7.3 at 6.0 eV. It is already over 1 at 0.3 eV, the lowest energy that is looked at, so no onset is given. But it falls under 1 higher up. Counting only energies below 5 eV, it stays there longest from 0.54 eV, and that stretch ends at 2.68 eV. It stays under 1 from the plasmon up to 2.68 eV, which is a clear window of 0.56 eV.", "Between 0.5 and 5 eV, a small sphere of it in water absorbs with its most prominent peak at 1.65 eV, where its cross-section for each volume is 354 μm² per μm³ and ε is −3.5 + 0.50i. The sphere's plasmon needs ε₁ near −3.5 and a small ε₂."]}, "run_times": {"this_property": ["r²SCAN single point with independent-particle optics (5 atoms, 864 k-points, 33 empty bands): 71 s on 4 vCPUs (Intel Xeon 6975P-C)."]}}